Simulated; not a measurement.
{"formula": "Nd2OSeF2", "space_group": "P6_3/m", "property": "orbital make-up of the electronic states", "method": {"name": "r²SCAN, with Löwdin's projections of the states", "program": "our DFT code", "known_error": "In our tests on 61 crystals, our DFT code and VASP agreed within 0.05 eV on a centre and 1 point on a share nine times in ten, but another choice of orbitals often changes a share by 10 to 60% of itself, and typically moves a centre by 0.1 eV, or by 0.3 for an early metal's d and 0.7 for a metal's p."}, "notes": ["Our DFT code projects the states on free atoms' orbitals, made orthogonal by Löwdin's method, and our own script averages over energy, so counts and shares are approximate.", "A shell's centre is the mean energy of the middle 80% of its filled states, over all its element's atoms, and its marks are the means around their 10% and 90% points. Its count includes its share of the bonds, so a formally empty shell has one too.", "What a shell has below the lowest energy that is counted, as in the 2s bands of N, O and F, is left out, so its count can be short.", "Energies are from the valence-band top, and states are counted down to −12 eV. A shell may have gaps between its marks, so its centre is a mean and needn't be a level. Weight in a distant band can pull a mark far out, and the centre too.", "The shares of the highest filled and the lowest empty state are means over any states that are degenerate with them. Those within 0.3 eV can differ, since a flatter band nearby can outweigh that state.", "The rest of the states lies in shells that aren't named, such as most elements' outer s, or in no orbital, as between the atoms. Most metals' empty p shells aren't projected on, so their neighbours' counts and shares take in part of that weight.", "The d shell of Nd is wide enough to take in part of the neighbours' states, so its weight in the filled states can be too high.", "These states are calculated without spin–orbit coupling, which would split Se 4p.", "The remaining notes are on the crystal's structure and ground state.", "Nd is calculated as trivalent, with its 4f electrons held in the core, so their moment and levels are left out. Its PAW file is pslibrary's, regenerated with an added f projector that was set by agreement with VASP.", "The gap in r²SCAN is usually too narrow, but the 4f levels that are left out, above all Pr's and Tb's, can really lie inside a wide gap, and make the real one narrower still."], "values": {"filled_shells": {"Nd 5d": {"electrons_per_atom": 1.3, "centre_eV": -3.46, "lower_mark_eV": -7.7, "upper_mark_eV": -0.7}, "O 2p": {"electrons_per_atom": 4.8, "centre_eV": -2.53, "lower_mark_eV": -3.3, "upper_mark_eV": -1.1}, "Se 4p": {"electrons_per_atom": 4.8, "centre_eV": -1.07, "lower_mark_eV": -2.6, "upper_mark_eV": -0.3}, "F 2p": {"electrons_per_atom": 5.5, "centre_eV": -5.28, "lower_mark_eV": -6.3, "upper_mark_eV": -4.3}}, "shares_within_0.3_eV_of_the_valence_band_top_percent": {"Se 4p": 70, "O 2p": 18, "Nd 5d": 8, "F 2p": 2, "the rest": 3}, "shares_within_0.3_eV_of_the_conduction_band_bottom_percent": {"Nd 5d": 80, "O 2p": 4, "Se 4p": 2, "F 2p": 1, "the rest": 13}, "shares_of_the_highest_filled_state_percent": {"Se 4p": 78, "O 2p": 12, "Nd 5d": 7, "F 2p": 2, "the rest": 2}, "shares_of_the_lowest_empty_state_percent": {"Nd 5d": 74, "O 2p": 5, "Se 4p": 2, "F 2p": 1, "the rest": 18}}, "structure": {"cell": {"a": 13.825, "c": 3.89}, "sites": [["Nd", "6h", 0.0552, 0.289, 0.25], ["Nd", "6h", 0.1191, 0.6038, 0.25], ["O", "6h", 0.4272, 0.0149, 0.25], ["Se", "6h", 0.4861, 0.2813, 0.25], ["F", "6h", 0.0672, 0.7522, 0.25], ["F", "6h", 0.2097, 0.108, 0.25]], "relaxed_in": "r²SCAN", "starting_structure": "a calculated one from the Materials Project"}, "ground_state": {"method": "r²SCAN", "program": "our DFT code", "energy_above_hull_meV_per_atom": 0, "magnetic_order_without_4f_moments": "none"}, "run_times": {"this_property": ["Our DFT code, r²SCAN single point with density of states (36 atoms, 63 k-points, 350-point k-mesh for the density of states): 86 s on 16 vCPUs (AMD EPYC)."]}}